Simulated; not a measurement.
{"formula": "MnSiB", "space_group": "P2_1/m", "property": "relaxed structure and formation energy", "method": {"name": "r²SCAN", "program": "dft", "known_error": "On magnetic metals in our tests, it missed measured formation enthalpies by 0.08 eV per atom and volumes by 2% on average. Its competing phases and elements may have used one too. Put on one zero, their energies agreed within 0.13 meV per atom in nine of ten, but about one magnetic run in fifty ended in another state."}, "notes": ["A learned potential took the relaxation's first steps, and DFT finished it. No distortion of lower symmetry was looked for, except any that an order of spins or orbitals brings, so the crystal may be unstable against one.", "The hull is built from a list of measured and predicted phases of these elements, in the same method. Most of those were relaxed by a learned potential and then loosely by DFT, which in a few left the potential's cell as it was.", "In our tests the cohesive energies of 22 transition metals missed by 0.4 eV per atom on average, and a compound carries its elements' errors in proportion.", "The states at the Fermi level are averaged over about 0.1 eV.", "Our list of phases has no other structure of this formula, so none was compared."], "caution": "Some of these results are doubtful; see the notes after them.", "values": {"formation_energy_eV_per_atom": -0.219, "energy_above_hull_meV_per_atom": 93, "cohesive_energy_eV_per_atom": 4.92, "band_gap_eV": 0.0, "states_at_fermi_level_per_eV_per_atom": 0.1, "unenhanced_sommerfeld_coefficient_mJ_per_K2_per_mol_of_atoms": 0.23, "density_g_per_cm3": 5.29, "volume_Å3_per_atom": 9.82, "magnetic_order": "antiferromagnetic", "kind_of_order_is_decided_in_this_method": false, "net_moment_μB_per_formula_unit": 0.0, "dimensions_of_bonding": 3, "is_polar": false, "nearest_neighbours_Å": {"B–B": 1.8, "Si–B": 2.08, "Mn–B": 2.1}, "neighbours": {"Mn": "4 B (2 at 2.10, 1 at 2.13 and 1 at 2.15 Å), 4 Si (2 at 2.35, 1 at 2.42 and 1 at 2.44 Å) and 4 Mn (2 at 2.58 and 2 at 2.86 Å)", "Si": "1 B at 2.08 Å, 4 Mn (2 at 2.35, 1 at 2.42 and 1 at 2.44 Å) and 4 Si at 2.52 Å", "B": "2 B at 1.80 Å (105° apart), 1 Si at 2.08 Å and 4 Mn (2 at 2.10, 1 at 2.13 and 1 at 2.15 Å)"}, "lowest_mixture_of_other_formulas": [{"formula": "MnB", "space_group": "Pnma", "share_of_atoms": 0.667, "formation_energy_eV_per_atom": -0.468, "structure_is_from": "the Materials Project"}, {"formula": "Si", "share_of_atoms": 0.333}], "energy_above_that_mixture_meV_per_atom": 93}, "structure": {"cell": {"a": 4.028, "b": 2.861, "c": 5.205, "beta": 100.77}, "sites": [["Mn", "2e", 0.1711, 0.25, 0.1847], ["Si", "2e", 0.7382, 0.25, 0.4508], ["B", "2e", 0.6345, 0.25, 0.0437]], "relaxed_in": "r²SCAN", "before_relaxation": {"source": "a calculated one from the Alexandria database", "space_group": "P2_1/m", "cell": {"a": 4.057, "b": 2.875, "c": 5.212, "beta": 100.95}, "sites": [["Mn", "2e", 0.1699, 0.25, 0.1831], ["Si", "2e", 0.7375, 0.25, 0.4495], ["B", "2e", 0.6324, 0.25, 0.0424]]}}, "notes_on_the_results": {"notes": ["The formation energy is relative to antiferromagnetic δ-Mn (lower in r²SCAN than its usual form), diamond Si and α-rhombohedral B.", "The relaxed crystal is itself among the listed phases, one from Alexandria.", "The magnetic order is undecided, since the lowest states are too close to rank with confidence. DFT often gives a metal weak moments that the real one lacks, so this one's may not be real.", "It has no gap, as the valence and conduction bands overlap, by at least 0.34 eV."]}, "run_times": {"relaxation_and_ground_state": ["The learned potential PET-OMat, first guess at the structure, which DFT may not use (6 atoms): 11 s on 4 vCPUs (AMD EPYC).", "r²SCAN single point, 11 runs (6 atoms): from 7 s (720 k-points, light settings) to 16 s (720 k-points, spin-polarised, light settings) on 4 vCPUs (AMD EPYC), summing to 1.8 min.", "r²SCAN single point, 15 runs (spin-polarised): from 6 s (12 atoms, 360 k-points, light settings) to 16 s (6 atoms, 1,440 k-points) on 16 vCPUs (AMD EPYC), summing to 2.2 min.", "r²SCAN relaxation, 6 runs (6 atoms): from 8 s (648 k-points, 7 steps) to 18 s (540 k-points, spin-polarised, 10 steps) on 16 vCPUs (AMD EPYC), summing to 79 s.", "r²SCAN single point with band energies, 5 runs (6 atoms, 1,440 k-points, spin-polarised): from 11 s (bands at 20 k-points) to 27 s (bands at 1,101 k-points) on 16 vCPUs (AMD EPYC), summing to 1.9 min.", "Together these used 94 vCPU-minutes."]}}